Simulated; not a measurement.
{"formula": "Mn2MoAl", "space_group": "P4/mmm", "property": "relaxed structure and formation energy", "method": {"name": "r²SCAN", "program": "dft", "known_error": "On magnetic metals in our tests, it missed measured formation enthalpies by 0.08 eV per atom and volumes by 2% on average. Its competing phases and elements may have used any of our builds. Put on one zero, their energies agreed within 0.13 meV per atom in nine of ten, but about one magnetic run in fifty ended in another state."}, "notes": ["A learned potential took the relaxation's first steps, and DFT finished it. No distortion of lower symmetry was looked for, except any that an order of spins or orbitals brings, so the crystal may be unstable against one.", "The hull is built from a list of measured and predicted phases of these elements, in the same method. Most of those were relaxed by a learned potential and then loosely by DFT, which in a few left the potential's cell as it was.", "In our tests the cohesive energies of 22 transition metals missed by 0.4 eV per atom on average, and a compound carries its elements' errors in proportion.", "The states at the Fermi level are averaged over about 0.1 eV.", "r²SCAN can give a metal moments that are too large, or that the real one lacks, and can choose the wrong order.", "r²SCAN's large moments on Mn made several metals' volumes over 5% too large in our tests."], "values": {"formation_energy_eV_per_atom": -0.085, "energy_above_hull_meV_per_atom": 125, "cohesive_energy_eV_per_atom": 4.0, "band_gap_eV": 0.0, "states_at_fermi_level_per_eV_per_atom": 0.59, "unenhanced_sommerfeld_coefficient_mJ_per_K2_per_mol_of_atoms": 1.4, "density_g_per_cm3": 6.63, "volume_Å3_per_atom": 14.58, "magnetic_order": "ferrimagnetic", "kind_of_order_is_decided_in_this_method": true, "net_moment_μB_per_formula_unit": 5.35, "dimensions_of_bonding": 3, "is_polar": false, "nearest_neighbours_Å": {"Mn–Mo": 2.65, "Mn–Al": 2.69}, "neighbours": {"Mn": "4 Mo at 2.65 Å, 4 Al at 2.69 Å and 6 Mn (1 at 2.89, 1 at 3.04 and 4 at 3.14 Å)", "Mo": "8 Mn at 2.65 Å, 2 Al at 2.96 Å and 4 Mo at 3.14 Å", "Al": "8 Mn at 2.69 Å, 2 Mo at 2.96 Å and 4 Al at 3.14 Å"}, "lowest_mixture_of_other_formulas": [{"formula": "Mn3Al", "space_group": "I4/mmm", "share_of_atoms": 0.667, "formation_energy_eV_per_atom": -0.186, "structure_is_from": "our own calculations"}, {"formula": "Mo3Al", "space_group": "Pm-3n", "share_of_atoms": 0.333, "formation_energy_eV_per_atom": -0.257, "structure_is_from": "the Materials Project"}], "energy_above_that_mixture_meV_per_atom": 125}, "structure": {"cell": {"a": 3.136, "c": 5.928}, "sites": [["Mn", "2g", 0, 0, 0.2437], ["Mo", "1c", 0.5, 0.5, 0], ["Al", "1d", 0.5, 0.5, 0.5]], "relaxed_in": "r²SCAN", "before_relaxation": {"source": "a calculated one from the Open Quantum Materials Database", "space_group": "P4/mmm", "cell": {"a": 2.973, "c": 5.792}, "sites": [["Mn", "2g", 0, 0, 0.2448], ["Mo", "1c", 0.5, 0.5, 0], ["Al", "1d", 0.5, 0.5, 0.5]]}}, "notes_on_the_results": {"notes": ["The formation energy is relative to antiferromagnetic δ-Mn (lower in r²SCAN than its usual form), bcc Mo and fcc Al.", "Another structure of this formula, one built by analogy with a form of Mn₂WAl, in space group Fm-3m, lies 52 meV per atom below the crystal. That structure has a formation energy of −0.137 eV per atom and 14.5 Å³ per atom, and is listed with 4 atoms in its primitive cell. On its own mesh of k-points, that structure's gap is zero in r²SCAN."]}, "run_times": {"relaxation_and_ground_state": ["The learned potential PET-OMat, first guess at the structure, which DFT may not use (4 atoms): 7 s on 4 vCPUs (AMD EPYC).", "r²SCAN single point, 2 runs (4 atoms, spin-polarised): 8 s (810 k-points, light settings) and 9 s (192 k-points) on 4 vCPUs (AMD EPYC).", "r²SCAN relaxation, 2 runs (4 atoms, spin-polarised): 12 s (648 k-points, 7 steps) and 22 s (810 k-points, 9 steps) on 4 vCPUs.", "r²SCAN relaxation, 5 runs (spin-polarised): from 13 s (8 atoms, 360 k-points, 7 steps) to 29 s (8 atoms, 360 k-points, 8 steps) on 16 vCPUs, summing to 94 s.", "r²SCAN single point, 15 runs (spin-polarised): from 4 s (4 atoms, 810 k-points, light settings) to 31 s (8 atoms, 400 k-points, light settings) on 4 vCPUs, summing to 2.5 min.", "r²SCAN single point, 2 runs (8 atoms, spin-polarised): 9 s (792 k-points) and 11 s (784 k-points) on 16 vCPUs (Intel Xeon).", "r²SCAN single point with band energies (4 atoms, 3,584 k-points, bands at 325 k-points, spin-polarised): 8 s on 16 vCPUs (Intel Xeon).", "Together these used 46 vCPU-minutes."]}}